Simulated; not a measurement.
{"formula": "Sc2Fe3Ga", "space_group": "R-3m", "property": "altermagnetism and spin splitting", "method": {"name": "r²SCAN", "program": "dft", "known_error": "Its classing of a given order agreed with a second analysis for all 137 antiferromagnets in our tests, so it is as sure as the calculated order and structure."}, "notes": ["The remaining notes are on the crystal's structure and ground state.", "r²SCAN puts the magnetic metals Cr, Fe and Co too low in energy beside many of their compounds, so one that has been made can seem unstable, most of all where that element is among its competing phases.", "r²SCAN can give a metal moments that are too large, or that the real one lacks, and can choose the wrong order."], "caution": "The crystal's structure or ground state is in some doubt; see the notes after the results.", "values": {"is_altermagnet": false, "largest_spin_moment_within_a_sphere_μB": 2.47}, "structure": {"cell": {"a": 5.041, "c": 12.419}, "sites": [["Sc", "6c", 0, 0, 0.3773], ["Fe", "9d", 0.5, 0, 0.5], ["Ga", "3a", 0, 0, 0]], "relaxed_in": "r²SCAN", "starting_structure": "a calculated one from the Alexandria database"}, "ground_state": {"method": "r²SCAN", "program": "dft", "energy_above_hull_meV_per_atom": 22, "magnetic_order": "antiferromagnetic"}, "notes_on_the_results": {"notes": ["In the calculated order, spins are parallel out to 4.37 Å, and opposed in all of the Fe–Fe pairs at 4.39 Å and in none at 5.04 Å. The real crystal's pattern can be another.", "It isn't an altermagnet, since a translation takes one spin's atoms to the other's, which makes the two spins' bands the same at every k-point. None of the orders that were searched is one.", "The remaining notes are on the crystal's structure and ground state.", "Another structure of this formula, one built by analogy with a form of Sc₂Fe₃Al, in space group P6_3/mmc, lies 7 meV per atom below the crystal."]}}